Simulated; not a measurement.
{"material": "amorphous Nb₀.₆Si₀.₄O₂.₃ on Ge", "family": "amorphous insulators on silicon, germanium and other cubic channels", "design": {"channel": "Ge", "host": "Nb", "guest": "Si", "share": 0.4, "nitrogen": 0}, "what": "one periodic stack of amorphous Nb₀.₆Si₀.₄O₂.₃ and Ge(001), with two interfaces", "formula": "Nb24Ge88O108Si16", "method": "A stack is periodic, with two abrupt interfaces on Ge(001), and has no native oxide, interlayer, hydrogen or fixed charge. The insulator has just enough extra anions to take the electrons of the faces' cut bonds. The insulator was melted and quenched between the faces by the learned potential PET-MAD, with every mass set to 25 u, under restraints that keep the channel whole, its back bonds free of anions, the anions apart and the film unpolarised. Then r²SCAN relaxed it for up to about eight steps at one k-point, with the channel's inner planes held, and lined up the two sides by the potentials at their atoms. The insulator's edges are medians over 6 cells of the glass alone, which PET-MAD quenched and r²SCAN relaxed. They are from PBE0 with 1/ε∞ of exact exchange, in one snapshot of PET-MAD's zero-point and 300 K vibrations. The channel's edges are HSE06's at r²SCAN's lattice, with the valence edge raised as spin–orbit coupling raises r²SCAN's. The code is our DFT code, but for the channel's lattice and spin–orbit shift and the glass's ε∞, which are VASP's.", "check_against_measurements": {"summary": "This method failed its check, against internal photoemission from one group on 12 channels and photoemission from seven groups on silicon. Between channels, a change in the insulator's conduction edge over the channel's valence edge was 0.68 eV off (root mean square), where 0.5 was allowed and predicting no change gives 0.70. A change of insulator was 0.69 eV off for electrons, against 0.64, and 0.87 for holes, against 0.92. Without silica, both were about twice as far off as predicting no change. Against internal photoemission, the conduction edges of insulators other than silica lay 0.5 eV too low on silicon, on average, and 0.5 eV too high on germanium. Barriers for holes were 0.7 eV too high on average, and Al₂O₃'s and HfO₂'s on silicon 0.9 to 2.3 eV too high. Nine of the alloy channels weren't compared, SiGe among them. The channel's gap, which the barrier for electrons subtracts, is unchecked, as are the density, the permittivity and the bonds.", "properties": {}}, "caveats": ["The potential feels no long-range field, and it sets where the ions near the interface end up, and so the interface's dipole. Melting eight pairs again in r²SCAN moved their mean barriers by up to 0.7 eV, and the standard errors leave that out.", "A stack has a gap if r²SCAN gives it over 0.3 eV at its one k-point. The others are averaged in, and the mean is unsound if they are the majority.", "By our own rule, a cell is partly crystallised if its cations' strongest Bragg peak is over half a perfect crystal's. Glassy ones have 0.15 to 0.4 of it, and some lie between.", "The hybrid's gaps of these glasses can miss those of real films by about 2 eV either way. Silica's is 9.9 eV against a measured 8.9 (Afanas'ev and Stesmans, 2000)."], "this_stack": {"electron_barrier_ev": 1.864, "hole_barrier_ev": 3.657, "r2scan_gap_at_one_k_point_ev": 0.877}, "mean_of_all_stacks": {"electron_barrier_ev": 1.628, "hole_barrier_ev": 3.892, "percent_with_a_gap": 80.0}, "partly_crystallised": false, "strongest_bragg_peak_of_the_cations": 0.258, "mean_atom_of_the_channel_faces": {"bonds_to_insulator_anions": 2.0, "bonds_to_insulator_cations": 0.0, "bonds_along_the_face": 0.0, "share_with_under_four_bonds": 0.0}, "largest_force_left_ev_angstrom": 0.075, "quench_ps": 13.8, "structure_from_learned_potential": {"lattice_angstrom": [[11.361, 0.0, 0.0], [0.0, 11.361, 0.0], [0.0, 0.0, 36.935]], "sites_fractional": [["Ge", 0.0548, 0.0386, 0.3816], ["Ge", 0.2501, 0.2523, 0.3759], ["Ge", 0.0177, 0.5303, 0.3863], ["Ge", 0.2413, 0.7209, 0.3855], ["Ge", 0.5067, 0.0119, 0.3796], ["Ge", 0.74, 0.1973, 0.3871], ["Ge", 0.4598, 0.4508, 0.3882], ["Ge", 0.7462, 0.7725, 0.3867], ["Ge", 0.1169, 0.3846, 0.3455], ["Ge", 0.3741, 0.1241, 0.3412], ["Ge", 0.1402, 0.8736, 0.3476], ["Ge", 0.3763, 0.6079, 0.3471], ["Ge", 0.6326, 0.3684, 0.3532], ["Ge", 0.8872, 0.1192, 0.3446], ["Ge", 0.6233, 0.8753, 0.3435], ["Ge", 0.8771, 0.6416, 0.3492], ["Ge", 0.9991, 0.2542, 0.3073], ["Ge", 0.2508, 0.9972, 0.3061], ["Ge", 0.0037, 0.7568, 0.3091], ["Ge", 0.2476, 0.4991, 0.3069], ["Ge", 0.5079, 0.2543, 0.3085], ["Ge", 0.7524, 0.9991, 0.3069], ["Ge", 0.4967, 0.7442, 0.3087], ["Ge", 0.7512, 0.5039, 0.312], ["Ge", 0.125, 0.125, 0.2691], ["Ge", 0.375, 0.375, 0.2691], ["Ge", 0.125, 0.625, 0.2691], ["Ge", 0.375, 0.875, 0.2691], ["Ge", 0.625, 0.125, 0.2691], ["Ge", 0.875, 0.375, 0.2691], ["Ge", 0.625, 0.625, 0.2691], ["Ge", 0.875, 0.875, 0.2691], ["Ge", 0.0, 0.0, 0.2307], ["Ge", 0.25, 0.25, 0.2307], ["Ge", 0.0, 0.5, 0.2307], ["Ge", 0.25, 0.75, 0.2307], ["Ge", 0.5, 0.0, 0.2307], ["Ge", 0.75, 0.25, 0.2307], ["Ge", 0.5, 0.5, 0.2307], ["Ge", 0.75, 0.75, 0.2307], ["Ge", 0.125, 0.375, 0.1922], ["Ge", 0.375, 0.125, 0.1922], ["Ge", 0.125, 0.875, 0.1922], ["Ge", 0.375, 0.625, 0.1922], ["Ge", 0.625, 0.375, 0.1922], ["Ge", 0.875, 0.125, 0.1922], ["Ge", 0.625, 0.875, 0.1922], ["Ge", 0.875, 0.625, 0.1922], ["Ge", 0.0, 0.25, 0.1538], ["Ge", 0.25, 0.0, 0.1538], ["Ge", 0.0, 0.75, 0.1538], ["Ge", 0.25, 0.5, 0.1538], ["Ge", 0.5, 0.25, 0.1538], ["Ge", 0.75, 0.0, 0.1538], ["Ge", 0.5, 0.75, 0.1538], ["Ge", 0.75, 0.5, 0.1538], ["Ge", 0.125, 0.125, 0.1153], ["Ge", 0.375, 0.375, 0.1153], ["Ge", 0.125, 0.625, 0.1153], ["Ge", 0.375, 0.875, 0.1153], ["Ge", 0.625, 0.125, 0.1153], ["Ge", 0.875, 0.375, 0.1153], ["Ge", 0.625, 0.625, 0.1153], ["Ge", 0.875, 0.875, 0.1153], ["Ge", 0.0047, 0.0, 0.0766], ["Ge", 0.2526, 0.2496, 0.0789], ["Ge", 0.9985, 0.5018, 0.0766], ["Ge", 0.2488, 0.753, 0.0742], ["Ge", 0.4983, 0.0001, 0.0758], ["Ge", 0.7508, 0.2514, 0.0751], ["Ge", 0.5001, 0.5002, 0.076], ["Ge", 0.7456, 0.7508, 0.0772], ["Ge", 0.1301, 0.3746, 0.0422], ["Ge", 0.3746, 0.1308, 0.0394], ["Ge", 0.1328, 0.8891, 0.0342], ["Ge", 0.3682, 0.6182, 0.0368], ["Ge", 0.6323, 0.3841, 0.0364], ["Ge", 0.8793, 0.1225, 0.0387], ["Ge", 0.6161, 0.8689, 0.0377], ["Ge", 0.87, 0.626, 0.0394], ["Ge", 0.021, 0.2433, 0.0045], ["Ge", 0.2355, 0.0481, 0.995], ["Ge", 0.9801, 0.7704, 0.0049], ["Ge", 0.2641, 0.4685, 0.9982], ["Ge", 0.4863, 0.2713, 0.0033], ["Ge", 0.7715, 0.9709, 0.0048], ["Ge", 0.5043, 0.7259, 0.9982], ["Ge", 0.7299, 0.5337, 0.9959], ["O", 0.491, 0.4466, 0.7198], ["O", 0.7276, 0.8233, 0.5555], ["Nb", 0.6317, 0.4327, 0.7437], ["Si", 0.0622, 0.3321, 0.7041], ["Nb", 0.3394, 0.951, 0.5306], ["O", 0.1532, 0.1492, 0.3987], ["O", 0.4178, 0.7615, 0.9596], ["Nb", 0.8878, 0.8578, 0.5399], ["O", 0.3282, 0.7745, 0.4215], ["Nb", 0.6626, 0.7042, 0.7442], ["O", 0.0586, 0.2507, 0.8505], ["O", 0.5426, 0.202, 0.9645], ["O", 0.7052, 0.0767, 0.5752], ["Si", 0.5966, 0.6108, 0.4411], ["O", 0.3938, 0.7604, 0.8542], ["O", 0.2151, 0.49, 0.9521], ["O", 0.9209, 0.9959, 0.5674], ["O", 0.0499, 0.6902, 0.9691], ["Nb", 0.7274, 0.9623, 0.6853], ["O", 0.7292, 0.5616, 0.7269], ["Nb", 0.9467, 0.9101, 0.9062], ["O", 0.7947, 0.5017, 0.9541], ["Nb", 0.8389, 0.1809, 0.753], ["O", 0.6258, 0.3389, 0.7933], ["Nb", 0.405, 0.7351, 0.908], ["O", 0.9283, 0.7075, 0.82], ["O", 0.0218, 0.3449, 0.6622], ["O", 0.9961, 0.4964, 0.9119], ["O", 0.3546, 0.11, 0.7033], ["O", 0.7096, 0.0403, 0.9673], ["O", 0.902, 0.9103, 0.6845], ["O", 0.2762, 0.9943, 0.8435], ["O", 0.7654, 0.5402, 0.8266], ["O", 0.3704, 0.3156, 0.9128], ["O", 0.2151, 0.4261, 0.8651], ["O", 0.5579, 0.5686, 0.7731], ["O", 0.9368, 0.4694, 0.4231], ["O", 0.5313, 0.1922, 0.5311], ["Nb", 0.8794, 0.3712, 0.9317], ["O", 0.5963, 0.1383, 0.3848], ["Nb", 0.8701, 0.9919, 0.4507], ["O", 0.2731, 0.2363, 0.827], ["O", 0.5623, 0.996, 0.6934], ["O", 0.1212, 0.3909, 0.7994], ["Si", 0.5976, 0.0931, 0.8733], ["O", 0.6192, 0.6347, 0.9816], ["O", 0.5327, 0.7183, 0.4633], ["Nb", 0.5939, 0.0579, 0.5356], ["O", 0.4712, 0.1581, 0.792], ["O", 0.8135, 0.3077, 0.483], ["O", 0.072, 0.4464, 0.7298], ["O", 0.4719, 0.9698, 0.5676], ["O", 0.4729, 0.9631, 0.4239], ["O", 0.7224, 0.3065, 0.7304], ["O", 0.6406, 0.9635, 0.8604], ["Nb", 0.6705, 0.7882, 0.603], ["O", 0.7381, 0.6636, 0.617], ["O", 0.9398, 0.1114, 0.4817], ["O", 0.3098, 0.6528, 0.7058], ["O", 0.4926, 0.9534, 0.4983], ["O", 0.6463, 0.6629, 0.403], ["Si", 0.0402, 0.1637, 0.8845], ["O", 0.2685, 0.87, 0.5727], ["O", 0.7658, 0.2684, 0.9569], ["O", 0.7937, 0.1218, 0.4255], ["O", 0.5645, 0.4396, 0.8637], ["O", 0.9455, 0.2535, 0.7151], ["Nb", 0.3099, 0.0374, 0.9025], ["O", 0.7242, 0.8394, 0.7212], ["O", 0.2261, 0.1105, 0.7638], ["Nb", 0.0785, 0.6323, 0.9223], ["O", 0.5613, 0.7975, 0.9038], ["O", 0.6343, 0.1894, 0.8414], ["Si", 0.789, 0.6816, 0.8248], ["Si", 0.6779, 0.8474, 0.884], ["O", 0.1256, 0.0388, 0.7044], ["Nb", 0.4049, 0.5893, 0.7444], ["Nb", 0.3762, 0.8656, 0.6104], ["Si", 0.141, 0.4826, 0.7666], ["O", 0.9663, 0.2327, 0.9143], ["O", 0.73, 0.0823, 0.5004], ["O", 0.0219, 0.9531, 0.9443], ["Nb", 0.0143, 0.9188, 0.7194], ["O", 0.268, 0.0808, 0.5244], ["O", 0.4036, 0.991, 0.6426], ["Si", 0.6061, 0.1941, 0.7973], ["O", 0.1293, 0.6264, 0.4038], ["Nb", 0.6946, 0.3987, 0.8451], ["Si", 0.2231, 0.1288, 0.7197], ["Si", 0.1675, 0.3286, 0.8358], ["Si", 0.844, 0.1138, 0.5775], ["O", 0.3506, 0.6968, 0.7821], ["Nb", 0.4271, 0.8467, 0.4579], ["O", 0.975, 0.3542, 0.9749], ["O", 0.1841, 0.2612, 0.71], ["O", 0.8863, 0.8753, 0.4883], ["O", 0.1724, 0.1264, 0.8982], ["O", 0.4988, 0.5114, 0.4308], ["O", 0.2892, 0.7796, 0.6448], ["O", 0.6891, 0.1164, 0.7722], ["O", 0.1336, 0.807, 0.6999], ["O", 0.7184, 0.7399, 0.7911], ["O", 0.3539, 0.8828, 0.7035], ["O", 0.9912, 0.8095, 0.7588], ["O", 0.7075, 0.9086, 0.6379], ["O", 0.4574, 0.0874, 0.8817], ["O", 0.8594, 0.8534, 0.9872], ["O", 0.1289, 0.1548, 0.9826], ["Nb", 0.312, 0.817, 0.8146], ["O", 0.2821, 0.4859, 0.759], ["O", 0.6678, 0.1413, 0.9072], ["O", 0.2987, 0.8482, 0.4897], ["O", 0.8671, 0.2087, 0.5452], ["O", 0.9303, 0.5331, 0.4999], ["O", 0.7039, 0.5519, 0.4633], ["O", 0.2981, 0.878, 0.9062], ["O", 0.7809, 0.8909, 0.9117], ["O", 0.433, 0.5711, 0.9091], ["O", 0.5156, 0.7195, 0.7254], ["O", 0.3851, 0.3765, 0.9864], ["O", 0.0897, 0.6084, 0.7782], ["Si", 0.2672, 0.7783, 0.6893], ["O", 0.7815, 0.8718, 0.4214], ["O", 0.9768, 0.0379, 0.8736], ["Nb", 0.8489, 0.4646, 0.468], ["O", 0.5033, 0.7601, 0.6048], ["O", 0.8799, 0.2573, 0.7913], ["Si", 0.8372, 0.1825, 0.5032], ["O", 0.782, 0.1159, 0.6878], ["O", 0.3796, 0.9356, 0.7868], ["O", 0.1442, 0.799, 0.8135], ["O", 0.8831, 0.1645, 0.6163], ["O", 0.3484, 0.3465, 0.4014], ["Nb", 0.3234, 0.0938, 0.8044], ["Nb", 0.3103, 0.4524, 0.9076], ["O", 0.004, 0.9742, 0.4227], ["O", 0.7386, 0.7455, 0.8604], ["O", 0.7916, 0.3671, 0.8849], ["O", 0.7674, 0.3555, 0.6539], ["Nb", 0.8727, 0.2526, 0.6607], ["O", 0.2277, 0.6514, 0.9032], ["O", 0.0022, 0.7543, 0.8962], ["Si", 0.4212, 0.9959, 0.6871], ["Si", 0.6723, 0.1656, 0.9501], ["Si", 0.037, 0.7313, 0.7924], ["O", 0.3171, 0.0468, 0.9537], ["O", 0.9833, 0.7506, 0.5527], ["O", 0.9294, 0.0379, 0.7482]]}, "structure_after_r2scan": {"lattice_angstrom": [[11.361, 0.0, 0.0], [0.0, 11.361, 0.0], [0.0, 0.0, 36.935]], "sites_fractional": [["Ge", 0.053, 0.0397, 0.3831], ["Ge", 0.2474, 0.2537, 0.3755], ["Ge", 0.0124, 0.5311, 0.3863], ["Ge", 0.2342, 0.7194, 0.3828], ["Ge", 0.502, 0.0152, 0.3798], ["Ge", 0.7332, 0.196, 0.385], ["Ge", 0.4554, 0.4518, 0.3875], ["Ge", 0.7404, 0.7681, 0.383], ["Ge", 0.1131, 0.3851, 0.3459], ["Ge", 0.3706, 0.1249, 0.3409], ["Ge", 0.1352, 0.8755, 0.3477], ["Ge", 0.3723, 0.6069, 0.3464], ["Ge", 0.628, 0.3701, 0.3534], ["Ge", 0.8856, 0.119, 0.3451], ["Ge", 0.6173, 0.8784, 0.3432], ["Ge", 0.8743, 0.639, 0.3481], ["Ge", 0.9981, 0.253, 0.307], ["Ge", 0.2489, 0.9961, 0.3056], ["Ge", 0.002, 0.7558, 0.3084], ["Ge", 0.2451, 0.4971, 0.3062], ["Ge", 0.5071, 0.2535, 0.3082], ["Ge", 0.7515, 0.9984, 0.3067], ["Ge", 0.4944, 0.7434, 0.308], ["Ge", 0.7491, 0.5014, 0.311], ["Ge", 0.125, 0.125, 0.2691], ["Ge", 0.375, 0.375, 0.2691], ["Ge", 0.125, 0.625, 0.2691], ["Ge", 0.375, 0.875, 0.2691], ["Ge", 0.625, 0.125, 0.2691], ["Ge", 0.875, 0.375, 0.2691], ["Ge", 0.625, 0.625, 0.2691], ["Ge", 0.875, 0.875, 0.2691], ["Ge", 0.0, 0.0, 0.2307], ["Ge", 0.25, 0.25, 0.2307], ["Ge", 0.0, 0.5, 0.2307], ["Ge", 0.25, 0.75, 0.2307], ["Ge", 0.5, 0.0, 0.2307], ["Ge", 0.75, 0.25, 0.2307], ["Ge", 0.5, 0.5, 0.2307], ["Ge", 0.75, 0.75, 0.2307], ["Ge", 0.125, 0.375, 0.1922], ["Ge", 0.375, 0.125, 0.1922], ["Ge", 0.125, 0.875, 0.1922], ["Ge", 0.375, 0.625, 0.1922], ["Ge", 0.625, 0.375, 0.1922], ["Ge", 0.875, 0.125, 0.1922], ["Ge", 0.625, 0.875, 0.1922], ["Ge", 0.875, 0.625, 0.1922], ["Ge", 0.0, 0.25, 0.1538], ["Ge", 0.25, 0.0, 0.1538], ["Ge", 0.0, 0.75, 0.1538], ["Ge", 0.25, 0.5, 0.1538], ["Ge", 0.5, 0.25, 0.1538], ["Ge", 0.75, 0.0, 0.1538], ["Ge", 0.5, 0.75, 0.1538], ["Ge", 0.75, 0.5, 0.1538], ["Ge", 0.125, 0.125, 0.1153], ["Ge", 0.375, 0.375, 0.1153], ["Ge", 0.125, 0.625, 0.1153], ["Ge", 0.375, 0.875, 0.1153], ["Ge", 0.625, 0.125, 0.1153], ["Ge", 0.875, 0.375, 0.1153], ["Ge", 0.625, 0.625, 0.1153], ["Ge", 0.875, 0.875, 0.1153], ["Ge", 0.0051, 0.9994, 0.0769], ["Ge", 0.2539, 0.2486, 0.0789], ["Ge", 0.9997, 0.5001, 0.0774], ["Ge", 0.2492, 0.7517, 0.0746], ["Ge", 0.4993, 0.9984, 0.0766], ["Ge", 0.7515, 0.25, 0.0757], ["Ge", 0.4999, 0.4995, 0.076], ["Ge", 0.746, 0.7487, 0.0775], ["Ge", 0.1289, 0.3726, 0.0422], ["Ge", 0.3776, 0.1289, 0.0395], ["Ge", 0.1324, 0.8858, 0.0345], ["Ge", 0.3672, 0.6174, 0.0363], ["Ge", 0.6321, 0.3809, 0.0368], ["Ge", 0.8787, 0.1211, 0.0387], ["Ge", 0.6146, 0.8657, 0.0382], ["Ge", 0.8716, 0.6228, 0.0401], ["Ge", 0.0228, 0.2377, 0.0051], ["Ge", 0.2376, 0.0429, 0.997], ["Ge", 0.9786, 0.7683, 0.006], ["Ge", 0.2645, 0.4642, 0.9989], ["Ge", 0.4874, 0.2695, 0.0029], ["Ge", 0.7697, 0.9674, 0.0068], ["Ge", 0.507, 0.7214, 0.998], ["Ge", 0.7319, 0.5295, 0.9977], ["O", 0.4983, 0.4074, 0.716], ["O", 0.7786, 0.7495, 0.5619], ["Nb", 0.6389, 0.397, 0.7415], ["Si", 0.0611, 0.2938, 0.7002], ["Nb", 0.3014, 0.9193, 0.5304], ["O", 0.1529, 0.15, 0.399], ["O", 0.4258, 0.7515, 0.9575], ["Nb", 0.8927, 0.8455, 0.5357], ["O", 0.3235, 0.7752, 0.418], ["Nb", 0.6679, 0.6665, 0.739], ["O", 0.0863, 0.2269, 0.8492], ["O", 0.5444, 0.2046, 0.9633], ["O", 0.6687, 0.0517, 0.572], ["Si", 0.5883, 0.6157, 0.4393], ["O", 0.3798, 0.7245, 0.8521], ["O", 0.2106, 0.484, 0.9532], ["O", 0.8896, 0.9864, 0.5632], ["O", 0.045, 0.6876, 0.9692], ["Nb", 0.7305, 0.9294, 0.682], ["O", 0.7397, 0.5229, 0.7249], ["Nb", 0.9384, 0.9035, 0.905], ["O", 0.7967, 0.4926, 0.9564], ["Nb", 0.8502, 0.1426, 0.7533], ["O", 0.6286, 0.3149, 0.7928], ["Nb", 0.4033, 0.7197, 0.9067], ["O", 0.9253, 0.6676, 0.8141], ["O", 0.0125, 0.3105, 0.6592], ["O", 0.9923, 0.4934, 0.9125], ["O", 0.3618, 0.075, 0.7039], ["O", 0.6995, 0.0324, 0.9698], ["O", 0.9073, 0.8841, 0.6801], ["O", 0.2663, 0.0293, 0.8484], ["O", 0.7472, 0.5251, 0.8284], ["O", 0.3496, 0.2983, 0.9145], ["O", 0.2161, 0.4202, 0.8639], ["O", 0.5611, 0.5338, 0.7683], ["O", 0.932, 0.4752, 0.424], ["O", 0.4719, 0.1908, 0.5404], ["Nb", 0.8778, 0.3635, 0.9319], ["O", 0.5867, 0.1443, 0.3863], ["Nb", 0.8612, 0.9872, 0.4477], ["O", 0.2956, 0.2483, 0.8203], ["O", 0.5653, 0.9574, 0.6917], ["O", 0.1195, 0.3799, 0.7986], ["Si", 0.5998, 0.0828, 0.8753], ["O", 0.6208, 0.6279, 0.9827], ["O", 0.5258, 0.7239, 0.4617], ["Nb", 0.5471, 0.0641, 0.5343], ["O", 0.4818, 0.1227, 0.7946], ["O", 0.7975, 0.3151, 0.4829], ["O", 0.0723, 0.4059, 0.7267], ["O", 0.437, 0.9538, 0.5662], ["O", 0.4647, 0.9663, 0.4238], ["O", 0.7296, 0.2692, 0.7322], ["O", 0.6369, 0.9545, 0.86], ["Nb", 0.6841, 0.7446, 0.6041], ["O", 0.7208, 0.6253, 0.6294], ["O", 0.8933, 0.1023, 0.4848], ["O", 0.3117, 0.6169, 0.7017], ["O", 0.4554, 0.9552, 0.4981], ["O", 0.6371, 0.6649, 0.4009], ["Si", 0.0451, 0.1526, 0.8841], ["O", 0.2586, 0.8268, 0.5733], ["O", 0.7724, 0.2555, 0.9584], ["O", 0.7866, 0.116, 0.4232], ["O", 0.5406, 0.418, 0.8624], ["O", 0.9472, 0.2142, 0.7124], ["Nb", 0.3103, 0.0336, 0.9039], ["O", 0.7314, 0.8007, 0.7162], ["O", 0.229, 0.098, 0.7632], ["Nb", 0.0751, 0.6284, 0.923], ["O", 0.5611, 0.7721, 0.8972], ["O", 0.6372, 0.1797, 0.8435], ["Si", 0.7843, 0.6611, 0.8211], ["Si", 0.6772, 0.8336, 0.8806], ["O", 0.1355, 0.0025, 0.7053], ["Nb", 0.4104, 0.5474, 0.7374], ["Nb", 0.3819, 0.8388, 0.6063], ["Si", 0.1423, 0.4532, 0.762], ["O", 0.9625, 0.2361, 0.9081], ["O", 0.6694, 0.1168, 0.4999], ["O", 0.0007, 0.9481, 0.945], ["Nb", 0.0195, 0.8842, 0.7153], ["O", 0.2168, 0.042, 0.5277], ["O", 0.4037, 0.9598, 0.6415], ["Si", 0.6137, 0.1707, 0.7991], ["O", 0.1234, 0.6285, 0.403], ["Nb", 0.6772, 0.3837, 0.8472], ["Si", 0.2293, 0.0994, 0.7188], ["Si", 0.1799, 0.3204, 0.8336], ["Si", 0.8049, 0.0965, 0.5749], ["O", 0.3634, 0.6631, 0.7754], ["Nb", 0.4127, 0.8454, 0.4559], ["O", 0.9806, 0.3414, 0.9726], ["O", 0.1857, 0.2254, 0.7037], ["O", 0.8471, 0.8739, 0.487], ["O", 0.162, 0.1092, 0.906], ["O", 0.4906, 0.5159, 0.4299], ["O", 0.3017, 0.7462, 0.642], ["O", 0.7024, 0.0896, 0.7772], ["O", 0.1373, 0.7723, 0.6957], ["O", 0.7126, 0.7111, 0.7865], ["O", 0.3568, 0.8473, 0.7026], ["O", 0.9897, 0.7791, 0.7549], ["O", 0.7135, 0.8805, 0.6342], ["O", 0.4622, 0.0828, 0.8858], ["O", 0.8529, 0.8461, 0.9899], ["O", 0.1309, 0.1479, 0.9845], ["Nb", 0.3106, 0.7678, 0.8092], ["O", 0.284, 0.452, 0.7543], ["O", 0.6761, 0.1275, 0.9085], ["O", 0.2811, 0.8267, 0.4864], ["O", 0.8232, 0.203, 0.5459], ["O", 0.9141, 0.541, 0.5013], ["O", 0.6969, 0.5594, 0.4616], ["O", 0.3108, 0.8731, 0.9031], ["O", 0.7734, 0.875, 0.9107], ["O", 0.4277, 0.5543, 0.9104], ["O", 0.5241, 0.6739, 0.7172], ["O", 0.3855, 0.3747, 0.9863], ["O", 0.0929, 0.5829, 0.7694], ["Si", 0.2726, 0.7448, 0.6854], ["O", 0.7878, 0.8671, 0.4165], ["O", 0.9734, 0.0312, 0.8731], ["Nb", 0.8392, 0.4707, 0.4679], ["O", 0.5154, 0.7431, 0.598], ["O", 0.91, 0.2173, 0.7891], ["Si", 0.7946, 0.1872, 0.503], ["O", 0.7789, 0.0839, 0.6875], ["O", 0.3576, 0.9127, 0.7937], ["O", 0.1424, 0.7606, 0.8103], ["O", 0.8447, 0.1407, 0.6146], ["O", 0.3466, 0.3461, 0.401], ["Nb", 0.3226, 0.0881, 0.8056], ["Nb", 0.3019, 0.4401, 0.9085], ["O", 0.0081, 0.9807, 0.426], ["O", 0.7487, 0.7455, 0.8545], ["O", 0.7697, 0.3646, 0.8883], ["O", 0.7577, 0.3301, 0.6587], ["Nb", 0.8607, 0.2227, 0.6597], ["O", 0.2264, 0.647, 0.9052], ["O", 0.003, 0.7504, 0.8959], ["Si", 0.4236, 0.9606, 0.6855], ["Si", 0.6734, 0.1581, 0.9511], ["Si", 0.0353, 0.6974, 0.7876], ["O", 0.3177, 0.0307, 0.9558], ["O", 0.0339, 0.7939, 0.5364], ["O", 0.9349, 0.0001, 0.7458]]}, "definitions": "The barrier for holes is the channel's valence edge less the insulator's, and that for electrons is the insulator's conduction edge less the channel's. By our own rule, the glass's valence edge passes over one filled level for every 20 anions, which in oxides usually puts it 0.2 to 0.7 eV under the highest, and with nitrogen can put it further. Its conduction edge passes over up to as many empty levels that are spread over fewer than ten atoms.", "run_times": ["r²SCAN and HSE06 on the channel's crystal in our DFT code (8 atoms): 44 s on 16 vCPUs (Intel Xeon).", "melt, quench and vibrations of the glass with PET-MAD, 6 runs (99 atoms): 994 to 1,351 s each on 4 vCPUs (Intel Xeon).", "r²SCAN relaxation of the glass in our DFT code, 6 runs (99 atoms): 236 to 1,451 s each on 16 vCPUs (AMD EPYC, Intel Xeon).", "levels of the glass in our DFT code, once with HSE06 and twice with dielectric-dependent PBE0, 6 runs (99 atoms): 234 to 504 s each on 16 vCPUs (AMD EPYC, Intel Xeon).", "melt and quench of the insulator on the channel with PET-MAD, 10 runs (236 atoms): 551 to 1,412 s each on 16 vCPUs (AMD EPYC, Intel Xeon).", "r²SCAN relaxation of the stack in our DFT code, 10 runs (236 atoms): 270 to 757 s each on 16 vCPUs (AMD EPYC, Intel Xeon)."]}